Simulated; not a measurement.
{"formula": "NaLiMgF4", "space_group": "Imma", "property": "spin–orbit splittings at the band edges", "method": {"name": "r²SCAN with spin–orbit coupling", "program": "dft", "known_error": "In our tests on 11 semiconductors with no atom heavier than tellurium, r²SCAN's split-off energies were typically 5% under the measured ones (in Carrier and Wei, arXiv:cond-mat/0403409), while its gaps are usually too narrow, and its spin splittings have had only one test against measurement (Sakano et al., arXiv:1205.3005)."}, "notes": ["The bands, and so the gap, were made self-consistent with spin–orbit coupling, with no atom moved.", "The crystal has an inversion, which with time reversal keeps every level twofold, so no band's spins are split.", "Coordinates of k are in the reciprocal axes of the conventional cell.", "The remaining notes are on the crystal's structure and ground state.", "The gap of a halide in r²SCAN is typically 25 to 35% too narrow, by our tests."], "structure": {"cell": {"a": 6.07, "b": 6.112, "c": 8.842}, "sites": [["Na", "4e", 0, 0.25, 0.636], ["Li", "4c", 0.25, 0.25, 0.25], ["Mg", "4a", 0, 0, 0], ["F", "8h", 0, 0.0308, 0.221], ["F", "8i", 0.2143, 0.25, 0.0057]], "relaxed_in": "r²SCAN", "starting_structure": "a calculated one from the Alexandria database"}, "values": {"r²SCAN_gap_without_the_coupling_eV": 7.4, "r²SCAN_gap_with_the_coupling_eV": 7.4, "valence_top_at": "zone-boundary point k = (0, 0, 1)", "conduction_bottom_at": "Γ", "valence_spin_splitting_meV": 0, "valence_spin_splitting_coefficient_α_eV_Å": 0, "conduction_spin_splitting_meV": 0, "conduction_spin_splitting_coefficient_α_eV_Å": 0}, "ground_state": {"method": "r²SCAN", "program": "dft", "energy_above_hull_meV_per_atom": 62, "magnetic_order": "none"}, "notes_on_the_results": {"notes": ["Without the coupling, neither edge is a threefold level that lies clear of the other bands, so no split-off energy is given."]}, "run_times": {"this_property": ["r²SCAN+SOC single point with band energies (14 atoms, 72 k-points, with a search for the band edges over many further k-points): 10 s on 16 vCPUs (Intel Xeon)."]}}